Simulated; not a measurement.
{"formula": "Zr2TiZnN", "space_group": "P4/mmm", "property": "Bader charges", "method": {"name": "r²SCAN, with Bader's analysis of the density", "program": "our DFT code", "known_error": "In our tests on over 100 crystals, our DFT code's and VASP's mean charges of an element differed by 0.01 e in the median, and by about 0.3 e at most, in perchlorates, where our DFT code's match a calculation with all the electrons."}, "notes": ["A Bader charge is not an oxidation state: in a salt it's usually smaller, and in an alloy it also counts how the atoms share the space.", "Our own script averages the atoms' charges, and gives any maximum of the density on a bond between two like atoms of a non-metal or metalloid to those atoms.", "Electrons between the atoms, as in an electride, count as an atom's unless the density has a maximum there.", "The remaining notes are on the crystal's structure and ground state.", "r²SCAN can give a metal moments that are too large, or that the real one lacks, and can choose the wrong order."], "caution": "The crystal's structure or ground state is in some doubt; see the notes after the results.", "structure": {"cell": {"a": 4.491, "c": 4.023}, "sites": [["Zr", "2e", 0, 0.5, 0.5], ["Ti", "1a", 0, 0, 0], ["Zn", "1c", 0.5, 0.5, 0], ["N", "1b", 0, 0, 0.5]], "relaxed_in": "r²SCAN", "starting_structure": "a calculated one from the Alexandria database"}, "values": {"mean_charges_e": {"Zr": 1.28, "Ti": 1.01, "Zn": -1.46, "N": -2.11}, "mean_basin_volumes_Å3": {"Zr": 16.1, "Ti": 13.1, "Zn": 23.7, "N": 12.2}}, "ground_state": {"method": "r²SCAN", "program": "our DFT code", "energy_above_hull_meV_per_atom": 59, "magnetic_order": "ferromagnetic", "kind_of_order_is_decided_in_this_method": false}, "notes_on_the_results": {"notes": ["The remaining notes are on the crystal's structure and ground state.", "The magnetic order is undecided, since the lowest states are too close to rank with confidence."]}, "run_times": {"this_property": ["Our DFT code, r²SCAN single point with Bader charges (5 atoms, 1,024 k-points, spin-polarised): 37 s on 4 vCPUs (AMD EPYC)."]}}